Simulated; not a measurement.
{"series": "About 12 foreign atoms per nm² between two crystals of Ru(0001)", "what_changes": "their element", "about": "These values are gathered from the members' own records, and the series may have further members that aren't given here. A pair of members is compared in the methods that have both. The methods disagree on it if two put it in opposite orders, each by more than any stated margin, and it's otherwise too close to tell if one is within that margin. Signs are counted likewise. A percentage is null where the mean size is within the margin. Agreement between methods doesn't show that they're right.", "quantities": [{"quantity": "the specific resistance at 300 K, in fΩ m²", "methods_and_checks": ["Landauer transmission at zero bias between perfect leads, by plane-wave DFT, with every method on one structure. The value is 1/G − (1/G₁ + 1/G₂)/2, where G₁ and G₂ are the ballistic conductances of the two leads alone. A join with foreign atoms is in the lowest form that was found with the conductors' faces free to rearrange, and not as a process would leave it. Leads of one conductor are aligned or twinned, so their clean join has no ordinary grain boundary and little or no resistance, whereas two conductors' has its own. Its values can differ twofold between nearly tied forms, or between repeats. This method missed its lab check. On sharp joins of 27 pairs of elemental metals, the main method differed from the resistances measured in cold, mostly sputtered multilayers by a factor of 1.8 on average, with 16 too high, and several off by over threefold. A magnet counted by a quarter of the sum of its two spins' resistances. Without the 4 pairs that mix most in those samples the mean factor was 1.6. Where two pairs' measurements differ by over 75%, it ordered them rightly 83% of the time. Through a layer of h-BN it was many orders of magnitude under the one measurement, whose transferred sheet may not have been in clean contact. We found no usable measurement for a conducting liner, a residue or a compound's join."], "members": [{"member": "B", "note": "It has 12.3 per nm². From the bottom up, the repeat's layers of atoms around the B are 9 Ru / 9 Ru / 7 B / 9 Ru / 9 Ru, with 2.1, 1.4, 1.4 and 2.1 Å between their mean heights. The plane there that the fewest bonds between the leads' atoms cross has 16% as many as in the lower crystal, counting a bond as fading from 2.72 to 3.04 Å. Other forms, in r²SCAN: 0.62 (0.02 J/m² higher) and 0.612 (0.03 J/m² higher).", "r²SCAN": 0.625, "PBEsol": 0.582, "LAK": 0.677}, {"member": "C", "note": "It has 12.3 per nm². From the bottom up, the repeat's layers of atoms around the C are 9 Ru / 9 Ru / 7 C / 9 Ru / 9 Ru, with 2.2, 1.4, 1.4 and 2.2 Å between their mean heights. The plane there that the fewest bonds between the leads' atoms cross has 30% as many as in the lower crystal, counting a bond as fading from 2.72 to 3.04 Å. Other forms, in r²SCAN: 0.565 (0.05 J/m² higher) and 0.564 (0.08 J/m² higher).", "r²SCAN": 0.554, "PBEsol": 0.538, "LAK": 0.577}, {"member": "Cl", "note": "It has 12.3 per nm². From the bottom up, the repeat's layers of atoms around the Cl are 9 Ru / 9 Ru / 4 Cl / 3 Cl / 9 Ru / 9 Ru, with 2.0, 2.0, 2.8, 1.9 and 2.0 Å between their mean heights. One plane there is crossed by no bond of under 3.04 Å between the leads' atoms. In r²SCAN, PBEsol and LAK: under 1% of the channels pass, so this is tunnelling, for which the method gives only trends and orders of magnitude. Other forms, in r²SCAN: 224 (0.01 J/m² higher) and 310 (0.02 J/m² higher).", "r²SCAN": 254.0, "PBEsol": 198.0, "LAK": 262.0}, {"member": "F", "note": "It has 12.3 per nm². From the bottom up, the repeat's layers of atoms around the F are 9 Ru / 9 Ru / 7 F / 9 Ru / 9 Ru, with 2.0, 2.1, 2.1 and 2.0 Å between their mean heights. One plane there is crossed by no bond of under 3.04 Å between the leads' atoms. Other forms, in r²SCAN: 4.36 (0.04 J/m² higher) and 2.34 (0.08 J/m² higher).", "r²SCAN": 3.35, "PBEsol": 2.81, "LAK": 3.86}, {"member": "H", "note": "It has 12.3 per nm². From the bottom up, the repeat's layers of atoms around the H are 9 Ru / 9 Ru / 2 H / 9 Ru / 1 H / 9 Ru / 4 H / 9 Ru / 9 Ru, with 2.1, 1.1, 1.1, 1.1, 1.1, 1.1, 1.1 and 2.1 Å between their mean heights. The plane there that the fewest bonds between the leads' atoms cross has 95% as many as in the lower crystal, counting a bond as fading from 2.72 to 3.04 Å. Other forms, in r²SCAN: 0.134 (0.01 J/m² higher) and 0.111 (0.02 J/m² higher).", "r²SCAN": 0.112, "PBEsol": 0.112, "LAK": 0.114}, {"member": "N", "note": "It has 12.3 per nm². From the bottom up, the repeat's layers of atoms around the N are 9 Ru / 9 Ru / 7 N (over 0.7 Å) / 9 Ru / 9 Ru, with 2.1, 1.6, 1.6 and 2.1 Å between their mean heights. One plane there is crossed by no bond of under 3.04 Å between the leads' atoms. Other forms, in r²SCAN: 1.12 (0.15 J/m² higher).", "r²SCAN": 1.12, "PBEsol": 1.08, "LAK": 1.17}, {"member": "S", "note": "It has 12.3 per nm². From the bottom up, the repeat's layers of atoms around the S are 9 Ru / 9 Ru / 7 S (over 0.7 Å) / 9 Ru / 9 Ru, with 2.1, 2.0, 2.0 and 2.1 Å between their mean heights. One plane there is crossed by no bond of under 3.04 Å between the leads' atoms. Other forms, in r²SCAN: 1.19 (0.15 J/m² higher) and 1.19 (0.15 J/m² higher).", "r²SCAN": 0.864, "PBEsol": 0.837, "LAK": 0.897}, {"member": "Si", "note": "It has 12.3 per nm². From the bottom up, the repeat's layers of atoms around the Si are 9 Ru / 9 Ru / 6 Si + 3 Ru / 8 Ru + 1 Si / 9 Ru / 9 Ru, with 2.1, 2.0, 2.1, 2.1 and 2.1 Å between their mean heights. The plane there that the fewest bonds between the leads' atoms cross has 19% as many as in the lower crystal, counting a bond as fading from 2.72 to 3.04 Å. Other forms, in r²SCAN: 1.09 (0.11 J/m² higher) and 1.19 (0.13 J/m² higher).", "r²SCAN": 1.26, "PBEsol": 1.23, "LAK": 1.28}], "agreement": {"margin": 0.02, "all methods": {"on_each_member's_sign": {"agree": 8, "disagree": 0}, "on_each_pair's_order": {"agree": 28, "disagree": 0}}, "PBEsol against r²SCAN": {"on_each_member's_sign": {"agree": 8, "disagree": 0}, "on_each_pair's_order": {"agree": 28, "disagree": 0}, "mean_difference": -7.09, "mean_absolute_difference_as_percent_of_the_mean_size": 21.6, "mean_absolute_difference_in_changes_between_members_as_percent_of_their_mean_size": 22.0}, "LAK against r²SCAN": {"on_each_member's_sign": {"agree": 8, "disagree": 0}, "on_each_pair's_order": {"agree": 28, "disagree": 0}, "mean_difference": 1.09, "mean_absolute_difference_as_percent_of_the_mean_size": 3.3, "mean_absolute_difference_in_changes_between_members_as_percent_of_their_mean_size": 3.3}}}, {"quantity": "the least work of separation that was found, with the foreign atoms free to take either face, in J/m²", "methods_and_checks": ["Plane-wave DFT, at 0 K, with the other methods as single points. A join with foreign atoms is in the lowest form that was found with the conductors' faces free to rearrange, and not as a process would leave it. Leads of one conductor are aligned or twinned, so their clean join has no ordinary grain boundary and little or no resistance, whereas two conductors' has its own. Its values can differ twofold between nearly tied forms, or between repeats. The work of separation is the least that was found for a cut at the join, with the foreign atoms free to take any place on either face, so a fast crack may need more. The leads' atoms only relax after each such move, though that can rebuild a face. None comes from or goes to the bulk on parting, so the faces keep any vacancies of the join. Works of adhesion missed our lab check, on 12 similar pairs, nearly all with Cu. Clean cells at 0 K differed from the measurements, most of which were made hot, by 99% of their size on average (10 too high)."], "members": [{"member": "B", "note": "It has 12.3 per nm². From the bottom up, the repeat's layers of atoms around the B are 9 Ru / 9 Ru / 7 B / 9 Ru / 9 Ru, with 2.1, 1.4, 1.4 and 2.1 Å between their mean heights. The plane there that the fewest bonds between the leads' atoms cross has 16% as many as in the lower crystal, counting a bond as fading from 2.72 to 3.04 Å. On parting, 1 Ru of the leads moved by over 1 Å (up to 3.1), and the work includes whatever that rebuilding gains.", "r²SCAN": 5.41, "PBEsol": 5.92, "RPBE": 4.63}, {"member": "C", "note": "It has 12.3 per nm². From the bottom up, the repeat's layers of atoms around the C are 9 Ru / 9 Ru / 7 C / 9 Ru / 9 Ru, with 2.2, 1.4, 1.4 and 2.2 Å between their mean heights. The plane there that the fewest bonds between the leads' atoms cross has 30% as many as in the lower crystal, counting a bond as fading from 2.72 to 3.04 Å.", "r²SCAN": 4.59, "PBEsol": 5.19, "RPBE": 3.73}, {"member": "Cl", "note": "It has 12.3 per nm². From the bottom up, the repeat's layers of atoms around the Cl are 9 Ru / 9 Ru / 4 Cl / 3 Cl / 9 Ru / 9 Ru, with 2.0, 2.0, 2.8, 1.9 and 2.0 Å between their mean heights. One plane there is crossed by no bond of under 3.04 Å between the leads' atoms. A small or negative work, as in r²SCAN, PBEsol and RPBE, is unsure, since these methods have no long-range dispersion and only r²SCAN relaxed the gap. A negative one can mean that the rearranged halves lie lower, or that the faces repel at that gap in that method.", "r²SCAN": 0.04, "PBEsol": 0.02, "RPBE": -0.04}, {"member": "F", "note": "It has 12.3 per nm². From the bottom up, the repeat's layers of atoms around the F are 9 Ru / 9 Ru / 7 F / 9 Ru / 9 Ru, with 2.0, 2.1, 2.1 and 2.0 Å between their mean heights. One plane there is crossed by no bond of under 3.04 Å between the leads' atoms.", "r²SCAN": 1.54, "PBEsol": 1.32, "RPBE": 0.78}, {"member": "H", "note": "It has 12.3 per nm². From the bottom up, the repeat's layers of atoms around the H are 9 Ru / 9 Ru / 2 H / 9 Ru / 1 H / 9 Ru / 4 H / 9 Ru / 9 Ru, with 2.1, 1.1, 1.1, 1.1, 1.1, 1.1, 1.1 and 2.1 Å between their mean heights. The plane there that the fewest bonds between the leads' atoms cross has 95% as many as in the lower crystal, counting a bond as fading from 2.72 to 3.04 Å.", "r²SCAN": 3.77, "PBEsol": 4.24, "RPBE": 3.09}, {"member": "N", "note": "It has 12.3 per nm². From the bottom up, the repeat's layers of atoms around the N are 9 Ru / 9 Ru / 7 N (over 0.7 Å) / 9 Ru / 9 Ru, with 2.1, 1.6, 1.6 and 2.1 Å between their mean heights. One plane there is crossed by no bond of under 3.04 Å between the leads' atoms.", "r²SCAN": 2.47, "PBEsol": 2.62, "RPBE": 1.54}, {"member": "S", "note": "It has 12.3 per nm². From the bottom up, the repeat's layers of atoms around the S are 9 Ru / 9 Ru / 7 S (over 0.7 Å) / 9 Ru / 9 Ru, with 2.1, 2.0, 2.0 and 2.1 Å between their mean heights. One plane there is crossed by no bond of under 3.04 Å between the leads' atoms. A small or negative work, as in RPBE, is unsure, since these methods have no long-range dispersion and only r²SCAN relaxed the gap. A negative one can mean that the rearranged halves lie lower, or that the faces repel at that gap in that method.", "r²SCAN": 0.56, "PBEsol": 0.99, "RPBE": -0.02}, {"member": "Si", "note": "It has 12.3 per nm². From the bottom up, the repeat's layers of atoms around the Si are 9 Ru / 9 Ru / 6 Si + 3 Ru / 8 Ru + 1 Si / 9 Ru / 9 Ru, with 2.1, 2.0, 2.1, 2.1 and 2.1 Å between their mean heights. The plane there that the fewest bonds between the leads' atoms cross has 19% as many as in the lower crystal, counting a bond as fading from 2.72 to 3.04 Å. On parting, 1 Ru of the leads moved by over 1 Å (up to 2.3), and the work includes whatever that rebuilding gains.", "r²SCAN": 4.05, "PBEsol": 4.42, "RPBE": 3.41}], "agreement": {"margin": 0.05, "all methods": {"on_each_member's_sign": {"agree": 6, "disagree": 0, "too_close_to_tell": 2}, "on_each_pair's_order": {"agree": 27, "disagree": 0, "too_close_to_tell": 1}}, "PBEsol against r²SCAN": {"on_each_member's_sign": {"agree": 7, "disagree": 0, "too_close_to_tell": 1}, "on_each_pair's_order": {"agree": 28, "disagree": 0}, "mean_difference": 0.286, "mean_absolute_difference_as_percent_of_the_mean_size": 12.3, "mean_absolute_difference_in_changes_between_members_as_percent_of_their_mean_size": 14.1}, "RPBE against r²SCAN": {"on_each_member's_sign": {"agree": 6, "disagree": 0, "too_close_to_tell": 2}, "on_each_pair's_order": {"agree": 27, "disagree": 0, "too_close_to_tell": 1}, "mean_difference": -0.664, "mean_absolute_difference_as_percent_of_the_mean_size": 23.7, "mean_absolute_difference_in_changes_between_members_as_percent_of_their_mean_size": 11.8}}}]}